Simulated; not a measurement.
{"formula": "Ag3Al5", "space_group": "Cm", "property": "optical response and colour of a metal", "method": {"name": "r²SCAN", "program": "dft", "known_error": "In our tests on 21 metals, its reflectance near 633 nm missed the measured one by 4 percentage points in the median, but by 19 to 28 in copper, TiN and AuAl₂, and in an earlier test by 38 in VN."}, "notes": ["The spectrum is that of independent particles, without local fields or spin–orbit coupling. The free electrons' damping isn't calculated, but taken as 0.1 eV. The transitions between bands are smeared by 0.1 eV, and their lifetimes, which would smooth peaks and dips, are left out.", "A reflectance is a flat surface's at normal incidence, and the colour is that of its mirror reflection in daylight. They and ε are means over polarisations. The film is free-standing and has that mean ε, and the sunlight is AM1.5G. The sphere is far smaller than the wavelength, and a value for a range is a mean over photon energy.", "r²SCAN puts the filled d bands of Ag too high, so any transitions from them begin too low, in a true metal by some tenths of an eV.", "The lowest plasmon is taken as the first energy at which ε₁ rises through zero with an ε₂ under 2, or under 5 if that zero is sharp. The strongest peak of energy loss can lie far higher. Over 8 eV ε₁ often grazes zero, so the plasmon can be many eV wide, and another zero could have counted. Its energy hasn't been tested against measurement."], "values": {"unscreened_plasma_energy_of_free_electrons_eV": 6.48, "least_unscreened_plasma_energy_over_polarisations_eV": 6.41, "polarisation_of_plasmon_and_onset": "none, as they are those of the mean ε", "lowest_plasmon_eV": 13.66, "interband_onset_eV": null, "reflectance_percent": {"450 nm": 80, "550 nm": 78, "633 nm": 79, "650 nm": 79}, "permittivity_at_633_nm": {"ε1": -30, "ε2": 29}, "interband_ε2": {"0.5 eV": 139, "0.75 eV": 133, "1 eV": 90, "1.25 eV": 59, "1.5 eV": 45, "2 eV": 28, "3 eV": 11, "5 eV": 2.4}, "plasmonic_quality_−ε1/ε2_at_633_nm": 1.0, "colour_CIELAB": {"L*": 91, "a*": 1, "b*": -1, "C*": 1}, "sunlight_absorbed_by_an_opaque_piece_percent": 19, "daylight_through_a_10_nm_film_percent": 12, "width_of_hyperbolic_range_eV": 0.0, "absorption_of_a_small_sphere_in_water_um2_per_um3": {"400 to 700 nm": 6.7, "700 to 1350 nm": 1.8}, "mean_interband_ε2_from_800_to_2500_nm": 93}, "structure": {"cell": {"a": 17.988, "b": 2.91, "c": 5.014, "beta": 95.4}, "sites": [["Ag", "2a", 0, 0, 0], ["Ag", "2a", 0.1317, 0, 0.3798], ["Ag", "2a", 0.4973, 0, 0.5025], ["Al", "2a", 0.2519, 0, 0.7537], ["Al", "2a", 0.3767, 0, 0.1267], ["Al", "2a", 0.6244, 0, 0.8729], ["Al", "2a", 0.752, 0, 0.2471], ["Al", "2a", 0.8756, 0, 0.626]], "relaxed_in": "r²SCAN", "starting_structure": "a calculated one from the Alexandria database"}, "ground_state": {"method": "r²SCAN", "program": "dft", "energy_above_hull_meV_per_atom": 11, "magnetic_order": "none"}, "notes_on_the_results": {"notes": ["The free electrons' plasma energy is 6.48 eV (6.6 at 17° from a, 6.4 at 12° from c and 6.4 along b). With the transitions between bands, the lowest plasmon lies at 13.66 eV, where the mean ε₁ rises through zero and ε₂, with the free electrons' part, is 0.89.", "The mean ε₂ of the transitions between bands is already over 1 at 0.3 eV, the lowest energy that is looked at, so no onset is given. A clear window, in which it stays under 1 just above the plasmon, is looked for only where the plasmon lies under 5 eV.", "At 633 nm, depending on the polarisation, the reflectance runs from 74 to 82%, a contrast of 8 points.", "The absorption of a small sphere of it in water has no strong, clear peak between 0.5 and 5 eV, but rises to 131 μm² per μm³ by 5 eV. The sphere's plasmon needs ε₁ near −3.5 and a small ε₂."]}, "run_times": {"this_property": ["r²SCAN single point with independent-particle optics (8 atoms, 512 k-points, 40 empty bands): 29 min on 4 vCPUs (AMD EPYC)."]}}